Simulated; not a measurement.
{"step": "chd* → cyclo[CH2CHCHCHCHCH]* + H*", "covered_by": "Cl*, 9 in the cell, or 8.0 a nm²", "abbreviations": {"chd": "1,3-cyclohexadiene, C6H8"}, "face": "Mo(110)", "about": "Part of a network of reactions for the thermal atomic layer deposition of Mo on itself. The slab was cut from the crystal at rev-vdW-DF2's lattice (a = 3.149 Å), and is 6.7 Å thick, with its lowest 50% of atoms held. In rev-vdW-DF2's tests of this slab with Cl, CO and an adatom, a finer k-mesh than the energies' moved an energy of adsorption by up to 0.03 eV (1.5%), a wider cell (where the site was the same) by 0.02 eV (0.8%), and more held layers by 0.02 eV (0.9%), where the percentages are of those energies' mean size. ", "method": "Plane-wave PAW DFT in our DFT code. rev-vdW-DF2 made the structures and vibrations, from starts that learned potentials proposed, and r²SCAN+rVV10, optB88-vdW and RPBE are single points on those structures. optB88-vdW is close kin to rev-vdW-DF2, so their agreement shows little. RPBE has no dispersion, so it binds large fragments too weakly, to the slab and to each other. A star marks what is adsorbed. Energies are electronic, with no zero-point energy unless they say so. PET-MAD ran with D3 dispersion. The slab is Mo64, with its lowest 32 atoms held, in a cell of 1.12 nm² by 25 Å, with a dipole correction. Its k-mesh is 2×2 shifted for structures and 3×3 for energies, which are extrapolated from a Gaussian smearing of 0.2 eV. Each energy had a search for lower electronic states. rev-vdW-DF2's also tested for a magnet, and the other methods have spin only where it found one. In a bond or a structure the slab's atoms are marked (s) and the layer's (l), and z is from the slab's highest atom under the layer alone. Atoms count as bonded within 1.22 times the sum of their covalent radii plus 0.1 Å, and hollows of different stacking aren't told apart. Wavenumbers are with the slab held still, so by the reduced mass the stretch of a bond to one of its atoms is too low, by up to about half where that atom is much the lighter. The layer is held still too, so the stretch of a heavy atom's bond to one of its light atoms can be several times too low. The layer's copies are spectators, and whatever the equation names is added to them. Every structure has that same count, which stay whole on the slab but are arranged anew, and its energy is taken against the layer alone, as its own search arranged it, which needn't be the lowest way. What is added can squeeze the spectators into the rest of a small cell, which can cost more than on a wide face at this coverage. Only a metal atom that is added, bare or in a complex, may bond to spectators, and not if one of its ligands is their like. Any other bond to one counts as another species, and so as another step. Whether such a layer would form, or last at a process's temperature, isn't tested here. Each reactant and product is at its lowest found, in a cell of its own with the whole layer.", "the_layer_alone_in_rev-vdW-DF2": {"copies_by_their_bonds": {"Cl to 3 Mo": 8, "Cl to 4 Mo": 1}}, "search": "The learned potential PET-MAD began 18 scans and 40 guesses with the bonds half made, tried tops in 64 further arrangements of the spectators, and refined the lowest. DFT tried 3 of its lowest paths, and a lower one may exist. Moves between sites, of the spectators too, are taken to be faster than the step.", "known_errors": ["Against 15 barriers of small molecules on Ru, Rh, Ir and NiAl, derived from measurements (three are those of functionals that match molecular beams, one of them RPBE), the mean absolute error was 0.41 eV (46% of the mean size) in rev-vdW-DF2, 0.50 (55%) in r²SCAN+rVV10, 0.35 (39%) in optB88-vdW and 0.16 (18%) in RPBE. On average rev-vdW-DF2 put the 7 from the gas 0.56 eV (77%) too low, the 5 splittings on the surface 0.29 eV (31%) too low and the 3 recombinations 0.28 eV (22%) too high. In rev-vdW-DF2, 29 differences between them of over 0.2 eV (0.87 on average) were 58% off, and 86% had the right sign. So rev-vdW-DF2 missed our pass mark (0.2 eV and 25%, with differences under 50% off and 85% right in sign). RPBE met it. Trends between faces are barely tested. No measured case had a halogen, a precursor or a large ligand, or was on Mo or a silicide.", "That check is of clean faces. Among spectators only two values were checked, water's binding among O on Ru and CO's barrier to burning among O on Rh (with 0.44 of a layer, against the measured 0.5), and the mean absolute error was 0.18 eV (20% of the mean size) in rev-vdW-DF2, 0.33 (37%) in r²SCAN+rVV10, 0.18 (21%) in optB88-vdW and 0.27 (30%) in RPBE. These are too few for a pass.", "A lower arrangement may exist. A fragment that is no step's reactant has seldom had such a start.", "Of 161 random states and tops on covered faces, a search twice as long from another seed found one lower by over 0.1 eV for 29 (18%), by 1.12 eV at most, and only a higher one for 25. It found one for 1 of the 2 that had none.", "In 14 random cases with no spin in the narrower cells, VASP's r²SCAN+rVV10 gave the saddles' heights over their two ends within 0.008 eV of this program's on average (1.0% of their mean size), and 0.04 eV at worst."], "outcome": "The top is a saddle that was converged on DFT's forces, with a negative curvature along its mode. DFT relaxations from its two sides gave the structures before and after it. Those could stop at 0.05 eV/Å, so either may be a shelf and no true minimum.", "top_above_the_reactants_eV": {"covered": {"rev-vdW-DF2": 1.22, "r²SCAN+rVV10": 1.3, "optB88-vdW": 1.27, "RPBE": 1.84, "range": "0.62 eV, 44% of their mean size (0.08 eV without RPBE)"}, "clean": {"rev-vdW-DF2": 0.24, "r²SCAN+rVV10": 0.27, "optB88-vdW": 0.27, "RPBE": 0.29}}, "top_above_the_free_molecule_eV": {"covered": {"rev-vdW-DF2": 0.83, "r²SCAN+rVV10": 0.86, "optB88-vdW": 0.74, "RPBE": 2.06, "range": "1.32 eV, 118% of their mean size (0.12 eV without RPBE)", "signs": "agree"}, "clean": {"rev-vdW-DF2": -2.43, "r²SCAN+rVV10": -2.77, "optB88-vdW": -2.18, "RPBE": -0.71}}, "rates": {"about": "By transition-state theory, at kT/h over the highest in free energy of the top and the two sides, with no tunnelling, diffusion or count of equivalent paths. Where two fragments meet, a constant is per site, and is to be multiplied by both coverages. The adsorbate's atoms vibrate harmonically on a rigid slab, with imaginary modes and those under 50 cm⁻¹ raised to that, which understates the entropy of what is loosely bound. They leave out the layer's own vibrations and the entropy of its arrangements. The products apart have no energy here, so no rise to them is counted.", "°C": [200, 300, 400], "forward": {"rev-vdW-DF2_zero_point_change_to_the_top_eV": -0.19, "rev-vdW-DF2_prefactor_over_the_top_at_300_°C_per_s": "7.7e+11", "log10_rate_constant_per_s": {"rev-vdW-DF2": [0.9, 2.8, 4.2], "r²SCAN+rVV10": [0.0, 2.1, 3.6], "optB88-vdW": [0.3, 2.4, 3.8], "RPBE": [-5.7, -2.6, -0.4], "range": [6.6, 5.4, 4.6], "range_without_RPBE": [0.9, 0.7, 0.6]}}, "from_the_gas": {"about": "Of an ideal gas that is trapped at every collision, and then either leaves or takes this step, on 15 sites a nm². It assumes a free way to where the path begins, which may be a ready hole in the layer, so the real chance may be orders of magnitude lower.", "collisions_per_site_and_s_at_10_Pa": [9000.0, 8200.0, 7600.0], "log10_chance_per_collision_if_the_way_in_is_free": {"rev-vdW-DF2": [-11.4, -10.0, -8.9], "r²SCAN+rVV10": [-11.8, -10.3, -9.2], "optB88-vdW": [-10.5, -9.2, -8.3], "RPBE": [-24.6, -20.9, -18.2], "range": [14.1, 11.7, 9.9], "range_without_RPBE": [1.3, 1.1, 0.9]}}}, "in_rev-vdW-DF2": {"apart": {"chd*": "it lies clear of the slab", "H*": "H to 3 Mo"}, "along_the_path": {"before": {"eV_against_the_top_on_the_structures_mesh": -1.06, "parting_C10–H12_Å": 1.11, "bonded": "it lies clear of the slab"}, "top": {"eV_against_the_top_on_the_structures_mesh": 0.0, "parting_C10–H12_Å": 1.72, "bonded": "H to 1 Mo"}, "after": {"eV_against_the_top_on_the_structures_mesh": -0.73, "parting_C10–H12_Å": 3.23, "bonded": "H to 3 Mo"}}, "at_the_top": {"bonds_to_the_slab_Å": {"H12–Mo(s)": [2.01]}, "own_bonds_Å": {"C1–C3": 1.43, "C3–C5": 1.35, "C5–C7": 1.49, "C7–C10": 1.51, "C1–C13": 1.38, "C10–C13": 1.42}, "bader_charge_e": -0.0, "bader_charges_e": {"C1": -0.02, "C3": -0.01, "C5": -0.02, "C7": 0.02, "C10": -0.04, "C13": 0.0}, "work_function_eV": {"the_layer_alone": 4.59, "with_it": 4.09}, "wavenumbers_cm-1": "1075i 52 70 84 108 120 166 275 383 501 545 574 615 698 791 800 852 905 940 955 961 979 983 1108 1141 1151 1170 1194 1307 1330 1348 1394 1445 1487 1605 2843 2852 3069 3071 3081 3094 3112", "to_the_nearest_spectators_Å": ["H11–Cl(l) 2.61", "H14–Cl(l) 2.61", "H8–Cl(l) 2.63"], "structure_Å": "C1 0.00 0.00 4.60; H2 1.00 0.04 5.04; C3 -0.94 1.03 4.91; H4 -0.63 1.87 5.54; C5 -2.20 0.97 4.42; H6 -2.93 1.76 4.64; C7 -2.66 -0.17 3.57; H8 -3.20 0.24 2.69; H9 -3.47 -0.71 4.11; C10 -1.61 -1.17 3.17; H11 -1.96 -2.17 2.93; H12 -1.32 -1.14 1.47; C13 -0.34 -1.06 3.79; H14 0.39 -1.86 3.63; Mo(s) -1.49 -0.07 -0.21; Cl(l) -3.01 -4.31 1.85; Cl(l) 0.37 -3.54 1.64; Cl(l) -4.78 -1.58 1.63"}}, "notes": ["chd* is bound differently on the clean face (C to 2 Mo (×2); C to 1 Mo (×2); H to 1 Mo (×2); C to 3 Mo), so the two faces' values are of unlike states.", "In RPBE the reactant lies above the free molecule at this structure, so barriers and rates from that state mean little there."], "doubts": ["Some of these results are doubtful; see the notes after them."], "notes_on_the_results": {"doubts": ["Past the top one product has yet to bond to the surface. DFT didn't follow the rest of the way, so the barrier may be too low."]}, "run_times": ["a search for a fragment's layers with the learned potential PET-MAD (80 atoms): 1,005 s on 16 vCPUs (AMD EPYC).", "anneals by molecular dynamics, and relaxations with a learned potential, and not DFT (73 atoms): 76 s on one shared H100.", "relaxations with a learned potential, and not DFT (73 atoms): 2 s on one shared H100.", "rev-vdW-DF2 relaxation of a slab in our DFT code, 5 runs (73 atoms): 45 to 74 s each on 16 vCPUs (AMD EPYC, Intel Xeon).", "rev-vdW-DF2 single point on a slab in our DFT code, with a search for lower electronic states, 4 runs (73 to 87 atoms): 20 to 376 s each on 16 vCPUs (AMD EPYC).", "a search for a fragment's poses with the learned potential PET-MAD (78 atoms): 209 s on 16 vCPUs (AMD EPYC).", "a search for a step's saddles with the learned potential PET-MAD, 2 runs (78 to 87 atoms): 297 to 1,358 s each on 16 vCPUs (AMD EPYC, Intel Xeon).", "a search for a fragment's poses among spectators with the learned potential PET-MAD (87 atoms): 270 s on 16 vCPUs (Intel Xeon).", "rev-vdW-DF2 search for a saddle and its ends in our DFT code, with the learned potential PET-MAD choosing the steps (87 atoms): 3,104 s on 16 vCPUs (Intel Xeon).", "r²SCAN+rVV10 single point on a slab in our DFT code, with a search for lower electronic states, 2 runs (73 to 87 atoms): 122 to 229 s each on 16 vCPUs (AMD EPYC, Intel Xeon).", "optB88-vdW single point on a slab in our DFT code, with a search for lower electronic states, 2 runs (73 to 87 atoms): 48 to 54 s each on 16 vCPUs (AMD EPYC, Intel Xeon).", "RPBE single point on a slab in our DFT code, with a search for lower electronic states, 2 runs (73 to 87 atoms): 36 to 185 s each on 16 vCPUs (AMD EPYC, Intel Xeon).", "rev-vdW-DF2 force constants of an adsorbate by finite differences in our DFT code, 3 runs (87 atoms): 619 to 1,628 s each on 16 vCPUs (AMD EPYC, Intel Xeon)."]}